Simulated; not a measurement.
{"formula": "K2TaNbO6", "space_group": "P4mm", "property": "spin–orbit splittings at the band edges", "method": {"name": "r²SCAN with spin–orbit coupling", "program": "dft", "known_error": "In our tests on 11 semiconductors with no atom heavier than tellurium, r²SCAN's split-off energies were typically 5% under the measured ones (in Carrier and Wei, arXiv:cond-mat/0403409), while its gaps are usually too narrow, and its spin splittings have had only one test against measurement (Sakano et al., arXiv:1205.3005)."}, "notes": ["The bands, and so the gap, were made self-consistent with spin–orbit coupling, with no atom moved.", "The remaining notes are on the crystal's structure and ground state.", "The gap in r²SCAN is typically 20 to 30% too narrow, by our tests."], "structure": {"cell": {"a": 5.633, "c": 4.044}, "sites": [["K", "2c", 0.5, 0, 0], ["Ta", "1a", 0, 0, 0.4922], ["Nb", "1b", 0.5, 0.5, 0.4821], ["O", "1a", 0, 0, 0.0196], ["O", "1b", 0.5, 0.5, 0.0222], ["O", "4d", 0.2498, 0.2498, 0.5179]], "relaxed_in": "r²SCAN", "starting_structure": "a calculated one from the Alexandria database"}, "values": {"r²SCAN_gap_without_the_coupling_eV": 2.27, "r²SCAN_gap_with_the_coupling_eV": 2.25, "valence_top_at": "Z", "conduction_bottom_at": "Γ", "valence_spin_splitting_meV": 0, "valence_spin_splitting_coefficient_α_eV_Å": "under 0.05", "conduction_spin_splitting_meV": 0, "conduction_spin_splitting_coefficient_α_eV_Å": "under 0.05"}, "measured": ["Measured on KTa0.5Nb0.5O3 (alloy): band gap 3.6 eV."], "ground_state": {"method": "r²SCAN", "program": "dft", "energy_above_hull_meV_per_atom": 2, "magnetic_order": "none"}, "notes_on_the_results": {"notes": ["Without the coupling, the valence edge at Z has three levels within 129 meV. With it, the second pair of levels there lies 123 meV lower than the first, and the third 136 meV lower. The closest fit to one threefold level has a split-off energy of 18 meV. That doesn't count as a value, since unrelated levels can fit so small an energy by chance.", "Without the coupling, the conduction edge isn't a threefold level that lies clear of the other bands, so it gets no split-off energy.", "Spins at the valence edge: the band's two branches lie within 1 meV of each other. Near Z they have no splitting that is linear in k, or one with a coefficient under 0.05 eV Å. The fit gives about 0.005, which is too small to be resolved here.", "Spins at the conduction edge: the band's two branches lie within 1 meV of each other. Near Γ they have no splitting that is linear in k, or one with a coefficient under 0.05 eV Å. The fit gives about 0.029, which is too small to be resolved here."]}, "run_times": {"this_property": ["r²SCAN+SOC single point with band energies (10 atoms, 72 k-points, with a search for the band edges over many further k-points): 16 s on 16 vCPUs (Intel Xeon)."]}}